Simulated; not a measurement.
{"material": "amorphous SiO₂/largely crystalline HfO₂ with an oxide layer of Ba, at 3.6×10¹⁴ cations/cm²", "family": "thinner and thicker dipole layers between amorphous silica and largely crystalline hafnia", "design": {"dopant": "Ba", "codopant": null, "share": 50, "cations": 4}, "added_cations_1e14_per_cm2": {"Ba": 3.63}, "method": "Learned potentials made this structure. NEP89 quenched the two films, and PET-MAD relaxed them, and then, with every mass set to 25 u, melted the middle of the stack at 5000 K, held it at 3200 K for 4.5 ps, cooled it to 1400 K in 9 ps and then to 100 K, and relaxed it. r²SCAN at 500 eV (PAW, Γ point, dipole correction) then relaxed it for up to 12 steps, towards 0.12 eV/Å. Atoms tagged 0 stayed where the potentials put them, and those tagged 2 moved as one body. The undoped stacks' and crystalline oxides' values were calculated beforehand in the DFT code, with the same PAW files. A threshold shift is the vacuum step of a blank, which is the same stack with a layer of HfO₂, less this stack's. The blank's layer has as many cations as this one. What HSE06 adds to the blank is taken from a blank with eight. No cell was tested for whether bonds still join the silica to the hafnia.", "check_against_measurements": "At this dose the method failed its check. With La, Al and Y, mean shifts from the blank were 0.165 V off, where predicting no shift gives 0.166, though the three came out in the measured order. From the stack with no layer, which wasn't the check's zero, they were 0.05 V off. The measured values were interpolated or scaled from other doses, and the other elements and quantities are unchecked at this one. No measured shift was compared for Ba.", "limits": "There is no silicon channel, gate metal or fixed charge, and the layer was put at the interface by hand. The potentials have no explicit long-range electrostatics. PET-MAD's energies favour large dipoles more than r²SCAN's do, so it probably exaggerates differences between layers. The slab's free faces can set its gap. The melt's height is fixed by an assumed volume for each oxide, which the added thickness mostly repeats.", "note": "This is one small glass. Its step scatters from glass to glass by 0.6 to 1.2 V, depending on the layer, so only the mean of many is a prediction. A state's shares are as the DFT code divides it among the atoms, and another division would give other shares.", "zero_of_the_shifts": "The blank only adds HfO₂ to HfO₂, which should shift nothing, yet its vacuum step lies 0.21 ± 0.05 V from that of the stack with no layer, for an unknown cause. So the zero of these shifts is unsure by about that much, and those from the blank were mostly more negative than the measured ones.", "threshold_shift_of_all_cells_V": {"mean": -0.871, "standard_error": 0.087, "cells": 127, "mean_from_the_stack_with_no_layer": -0.658}, "r2SCAN": {"vacuum_step_hafnia_less_silica_eV": -0.178, "slab_gap_eV": 4.225, "highest_filled_state_shares": {"O": 0.95, "Si": 0.0, "Hf": 0.04, "Ba": 0.01}, "lowest_empty_state_shares": {"O": 0.67, "Si": 0.24, "Hf": 0.03, "Ba": 0.05}, "threshold_shift_V": -1.202, "largest_force_left_eV_per_angstrom": 0.358, "dopants": {"Ba": {"effective_coordination_number": 5.86, "oxygen_bond_angstrom": 2.756, "share_of_its_oxygens_on_Si": 0.5, "share_of_its_oxygens_on_Hf": 0.68}}, "Si_O_Si_bridges": 44, "oxygens_on_one_Si": 8, "O_O_bonds": 0}, "structure_from_the_learned_potentials": {"cell_angstrom": [10.5, 10.5, 28.0], "elements": "O O Si O O O O O O O Si O O O Si Si O O Si Si O O Si Si O O Si O Si Si O Si Si Si Si Si O Si Si O Si O Si O O O O O Si O O O O O O Si O O O O O O O Si O O Si O O O O O Hf O O Hf O O O O O Hf Hf Hf O Hf O O O O Hf O O O Hf O O Hf Hf O O O O O O O Hf O O O Hf Hf Hf O O O O O O O O Hf O O O Hf Hf Hf O Hf O Hf O O Hf O O O O Hf Hf Hf O O Ba Ba O Ba O O O Ba", "tags": "01011101001011010000100101111100011100000000010100001111011111011111100021121221221111222221221111221121121221112112212122112112122221121122122111111111", "positions_angstrom": [[8.918, 8.432, 8.319], [4.167, 9.211, 12.716], [9.775, 1.052, 7.086], [8.105, 0.102, 10.363], [2.894, 0.563, 11.652], [5.594, 0.296, 11.052], [4.837, 8.443, 7.917], [10.448, 6.415, 9.599], [6.283, 1.078, 8.533], [0.777, 1.049, 6.498], [9.38, 7.647, 9.668], [5.702, 6.305, 5.489], [0.534, 2.454, 15.102], [5.267, 6.888, 9.969], [7.134, 6.383, 6.361], [1.755, 1.765, 14.208], [3.78, 4.45, 5.234], [2.109, 9.531, 5.373], [1.842, 8.138, 6.215], [5.511, 2.351, 7.888], [9.479, 6.507, 12.522], [2.535, 3.349, 7.188], [4.111, 5.93, 5.885], [7.884, 3.866, 10.327], [6.579, 3.515, 7.665], [9.794, 4.649, 13.92], [1.658, 1.505, 11.249], [2.306, 6.884, 10.671], [9.513, 6.276, 14.208], [9.705, 0.073, 10.061], [4.159, 5.885, 7.509], [8.142, 3.76, 7.387], [2.794, 3.078, 8.757], [9.944, 4.908, 12.295], [1.408, 5.689, 10.198], [1.64, 3.483, 15.866], [8.94, 2.442, 6.786], [2.239, 0.499, 6.072], [9.228, 8.556, 6.729], [8.087, 7.658, 5.959], [5.133, 6.892, 8.352], [8.111, 5.044, 6.362], [3.501, 2.99, 5.923], [4.367, 2.756, 8.956], [4.866, 2.257, 6.413], [0.217, 0.75, 11.145], [2.849, 6.98, 5.566], [6.776, 4.969, 10.666], [3.508, 9.333, 8.247], [3.264, 0.193, 7.353], [6.653, 6.576, 7.903], [2.259, 8.384, 7.784], [10.116, 8.988, 10.347], [1.896, 0.148, 14.401], [0.854, 4.876, 11.545], [4.142, 10.077, 11.334], [0.204, 7.961, 6.271], [2.184, 4.54, 9.322], [7.103, 2.467, 10.513], [6.327, 6.896, 12.434], [7.975, 7.294, 10.382], [1.549, 2.31, 12.67], [8.663, 4.085, 8.898], [6.745, 0.955, 10.106], [3.613, 9.551, 9.856], [8.962, 3.907, 11.523], [6.592, 6.578, 10.892], [1.979, 2.076, 9.761], [4.865, 7.702, 15.486], [9.102, 10.183, 6.476], [2.8, 1.732, 5.141], [9.939, 0.973, 8.706], [10.35, 8.085, 22.433], [6.847, 0.088, 17.17], [6.368, 2.754, 17.177], [6.849, 2.837, 22.435], [10.241, 5.54, 17.147], [1.602, 4.13, 22.807], [3.349, 1.362, 21.045], [5.115, 0.118, 19.129], [10.348, 9.336, 20.849], [3.349, 2.835, 22.433], [5.098, 1.107, 17.187], [10.32, 9.38, 18.685], [8.668, 8.048, 18.971], [8.553, 6.763, 17.455], [8.6, 1.691, 22.859], [3.349, 6.612, 21.047], [6.85, 6.612, 21.047], [8.598, 9.38, 22.807], [8.6, 5.499, 21.334], [0.032, 0.07, 17.035], [10.35, 6.614, 21.043], [1.598, 1.689, 22.857], [0.338, 9.41, 15.496], [8.583, 5.39, 19.146], [3.912, 2.541, 18.077], [3.31, 4.26, 18.667], [3.35, 8.086, 22.434], [5.099, 1.689, 22.859], [10.152, 8.071, 16.932], [0.257, 7.17, 14.678], [10.349, 1.363, 21.046], [1.401, 3.375, 17.474], [3.557, 10.109, 16.957], [5.1, 6.939, 22.859], [3.813, 9.437, 15.018], [6.848, 9.335, 20.85], [10.348, 4.086, 20.853], [4.934, 8.063, 18.794], [6.946, 9.357, 18.702], [10.339, 4.221, 18.675], [6.851, 8.084, 22.434], [3.397, 5.822, 17.242], [8.186, 6.574, 15.052], [5.095, 4.13, 22.808], [8.596, 4.132, 22.809], [9.358, 9.919, 14.403], [6.85, 1.362, 21.047], [1.576, 10.419, 19.28], [8.602, 6.939, 22.859], [5.099, 0.249, 21.334], [8.652, 0.017, 19.216], [1.811, 7.96, 18.263], [3.349, 4.086, 20.849], [5.229, 6.778, 17.389], [6.993, 3.973, 18.592], [1.598, 0.25, 21.332], [5.148, 5.126, 19.113], [5.099, 5.5, 21.335], [5.098, 9.38, 22.807], [8.598, 0.251, 21.334], [6.849, 4.085, 20.851], [6.94, 7.982, 17.142], [3.197, 9.293, 18.76], [1.597, 9.38, 22.805], [1.762, 5.001, 15.414], [8.805, 2.989, 18.379], [3.349, 9.334, 20.85], [10.349, 2.836, 22.435], [1.464, 6.677, 16.578], [1.598, 5.5, 21.335], [1.598, 6.939, 22.859], [6.844, 5.445, 17.164], [8.649, 1.646, 16.222], [5.788, 5.427, 14.276], [2.881, 2.618, 15.089], [1.378, 8.311, 12.327], [5.14, 0.391, 15.154], [1.576, 5.176, 19.289], [2.169, 8.283, 15.486], [7.056, 9.001, 14.114]]}, "structure_after_r2SCAN": {"cell_angstrom": [10.5, 10.5, 28.0], "elements": "O O Si O O O O O O O Si O O O Si Si O O Si Si O O Si Si O O Si O Si Si O Si Si Si Si Si O Si Si O Si O Si O O O O O Si O O O O O O Si O O O O O O O Si O O Si O O O O O Hf O O Hf O O O O O Hf Hf Hf O Hf O O O O Hf O O O Hf O O Hf Hf O O O O O O O Hf O O O Hf Hf Hf O O O O O O O O Hf O O O Hf Hf Hf O Hf O Hf O O Hf O O O O Hf Hf Hf O O Ba Ba O Ba O O O Ba", "tags": "01011101001011010000100101111100011100000000010100001111011111011111100021121221221111222221221111221121121221112112212122112112122221121122122111111111", "positions_angstrom": [[8.918, 8.432, 8.319], [4.144, 9.481, 12.533], [9.775, 1.052, 7.086], [8.215, 0.12, 10.377], [3.188, 1.047, 11.439], [5.754, 0.331, 10.995], [4.837, 8.443, 7.917], [10.391, 6.39, 9.52], [6.283, 1.078, 8.533], [0.777, 1.049, 6.498], [9.336, 7.638, 9.681], [5.702, 6.305, 5.489], [0.724, 3.148, 14.637], [5.244, 6.854, 9.958], [7.134, 6.383, 6.361], [1.884, 2.362, 13.774], [3.78, 4.45, 5.234], [2.109, 9.531, 5.373], [1.842, 8.138, 6.215], [5.511, 2.351, 7.888], [9.515, 6.817, 12.265], [2.535, 3.349, 7.188], [4.111, 5.93, 5.885], [7.961, 3.932, 10.355], [6.579, 3.515, 7.665], [9.806, 5.135, 13.854], [1.744, 1.609, 11.035], [2.401, 6.963, 10.21], [9.608, 6.801, 13.958], [9.81, 0.04, 10.055], [4.159, 5.885, 7.509], [8.142, 3.76, 7.387], [2.794, 3.078, 8.757], [9.997, 5.22, 12.217], [1.415, 5.766, 10.059], [1.83, 4.209, 15.311], [8.94, 2.442, 6.786], [2.239, 0.499, 6.072], [9.228, 8.556, 6.729], [8.087, 7.658, 5.959], [5.133, 6.892, 8.352], [8.111, 5.044, 6.362], [3.501, 2.99, 5.923], [4.367, 2.756, 8.956], [4.866, 2.257, 6.413], [0.438, 0.642, 11.077], [2.849, 6.98, 5.566], [6.796, 4.97, 10.669], [3.508, 9.333, 8.247], [3.264, 0.193, 7.353], [6.653, 6.576, 7.903], [2.259, 8.384, 7.784], [10.149, 8.947, 10.325], [1.994, 0.779, 14.018], [0.968, 5.253, 11.58], [4.221, 10.347, 11.187], [0.204, 7.961, 6.271], [2.127, 4.46, 9.376], [7.264, 2.485, 10.533], [6.229, 6.868, 12.443], [7.891, 7.334, 10.341], [1.558, 2.695, 12.211], [8.663, 4.085, 8.898], [6.888, 0.998, 10.064], [3.596, 9.682, 9.827], [9.106, 4.095, 11.489], [6.548, 6.568, 10.921], [1.891, 1.964, 9.471], [4.944, 8.472, 15.172], [9.102, 10.183, 6.476], [2.8, 1.732, 5.141], [9.939, 0.973, 8.706], [10.519, 8.906, 21.86], [7.007, 0.905, 16.607], [6.454, 3.617, 16.418], [7.018, 3.658, 21.863], [10.436, 6.266, 16.577], [1.771, 4.951, 22.235], [3.518, 2.182, 20.473], [5.278, 0.944, 18.551], [10.517, 10.157, 20.277], [3.519, 3.656, 21.861], [5.26, 1.88, 16.568], [10.374, 10.317, 18.141], [8.811, 8.911, 18.434], [8.762, 7.549, 16.963], [8.769, 2.512, 22.287], [3.518, 7.433, 20.475], [7.02, 7.432, 20.475], [8.767, 10.201, 22.235], [8.769, 6.32, 20.762], [0.051, 0.848, 16.4], [10.52, 7.435, 20.471], [1.768, 2.51, 22.285], [0.419, 10.05, 14.979], [8.776, 6.156, 18.583], [4.144, 3.327, 17.524], [3.492, 5.016, 18.123], [3.519, 8.906, 21.862], [5.268, 2.51, 22.286], [10.517, 8.792, 16.595], [0.373, 7.721, 14.274], [10.518, 2.184, 20.474], [1.634, 4.152, 16.914], [3.653, 10.977, 16.442], [5.269, 7.76, 22.287], [3.917, 10.119, 14.613], [7.018, 10.156, 20.278], [10.518, 4.907, 20.28], [5.243, 8.906, 18.353], [7.077, 10.158, 18.144], [10.499, 4.962, 18.099], [7.02, 8.905, 21.862], [3.741, 6.342, 16.538], [8.379, 7.314, 14.794], [5.264, 4.951, 22.235], [8.765, 4.952, 22.237], [9.4, 10.443, 13.916], [7.019, 2.183, 20.475], [1.726, 11.117, 18.678], [8.771, 7.76, 22.287], [5.268, 1.07, 20.762], [8.779, 0.909, 18.657], [2.5, 8.511, 17.581], [3.518, 4.906, 20.277], [5.428, 7.568, 16.964], [7.148, 4.728, 17.972], [1.767, 1.071, 20.76], [5.309, 5.935, 18.582], [5.268, 6.321, 20.762], [5.268, 10.2, 22.235], [8.767, 1.072, 20.762], [7.018, 4.905, 20.279], [7.13, 8.755, 16.615], [3.448, 10.088, 18.221], [1.767, 10.201, 22.233], [2.068, 5.687, 14.761], [8.934, 3.79, 17.671], [3.519, 10.155, 20.278], [10.519, 3.656, 21.863], [1.728, 7.358, 16.096], [1.768, 6.321, 20.762], [1.767, 7.76, 22.287], [6.999, 6.231, 16.677], [8.722, 2.406, 15.442], [5.052, 5.412, 14.31], [3.06, 3.295, 14.512], [1.724, 8.296, 12.096], [5.242, 1.122, 14.567], [1.738, 5.979, 18.678], [2.274, 8.915, 14.9], [7.111, 9.278, 13.692]]}, "run_times": ["melt and quench of 2 cells with the learned potential PET-MAD, 64 runs (152 atoms): 2,449 to 5,325 s each on 4 vCPUs (AMD EPYC, Intel Xeon).", "r²SCAN relaxation, 127 runs (152 atoms): 85 to 1,193 s each on 16 vCPUs (AMD EPYC, Intel Xeon).", "HSE06 single point, 4 runs (152 atoms): 328 to 542 s each on 16 vCPUs (AMD EPYC)."]}